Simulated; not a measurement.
{"formula": "La3AuSn3", "space_group": "C2/m", "property": "relaxed structure and formation energy", "method": {"name": "r²SCAN", "program": "dft", "known_error": "On alloys and other crystals with few anions or none in our tests, it missed measured formation enthalpies by 0.05 eV per atom and volumes by 1.5% on average. Its competing phases and elements may have used any of our builds. Put on one zero, their energies agreed within 0.13 meV per atom in nine of ten, but about one magnetic run in fifty ended in another state."}, "notes": ["The values with spin–orbit coupling rest on a further run, with no atom moved. All the others leave it out.", "The hull is built from a list of measured and predicted phases of these elements, in the same method. Most of those were relaxed by a learned potential and then loosely by DFT, which in a few left the potential's cell as it was.", "In our tests the cohesive energies of 22 transition metals missed by 0.4 eV per atom on average, and a compound carries its elements' errors in proportion.", "The states at the Fermi level are averaged over about 0.1 eV.", "A label such as La1 counts that element's sites, in the structure's order.", "The formation energy is relative to double hcp La, fcc Au and grey Sn.", "r²SCAN puts grey tin, the reference for Sn, about 0.1 eV per atom too far below white tin, the metal (against the real difference in Mehl et al., arXiv:2010.07168). So a metal's formation energy can be about 0.1 eV too high for each Sn atom, as our fit to measured intermetallics also finds, with a wide scatter. That changes its energy above the hull only where elemental Sn is a competing phase."], "structure": {"cell": {"a": 11.798, "b": 4.753, "c": 15.646, "beta": 110.07}, "sites": [["La", "4i", 0.0329, 0, 0.383], ["La", "4i", 0.0984, 0, 0.9228], ["La", "4i", 0.241, 0, 0.2304], ["Au", "4i", 0.2614, 0, 0.6112], ["Sn", "4i", 0.3597, 0, 0.4579], ["Sn", "4i", 0.3748, 0, 0.9237], ["Sn", "4i", 0.4733, 0, 0.7676]], "relaxed_in": "r²SCAN", "before_relaxation": {"source": "a calculated one from the Alexandria database", "space_group": "C2/m", "cell": {"a": 11.794, "b": 4.763, "c": 15.605, "beta": 109.79}, "sites": [["La", "4i", 0.0313, 0, 0.3825], ["La", "4i", 0.0996, 0, 0.9229], ["La", "4i", 0.2388, 0, 0.2301], ["Au", "4i", 0.2635, 0, 0.6122], ["Sn", "4i", 0.3602, 0, 0.4573], ["Sn", "4i", 0.3767, 0, 0.9242], ["Sn", "4i", 0.4772, 0, 0.7686]]}}, "values": {"formation_energy_eV_per_atom": -0.908, "energy_above_hull_meV_per_atom": 27, "cohesive_energy_eV_per_atom": 4.48, "band_gap_eV": 0.0, "states_at_fermi_level_per_eV_per_atom": 0.46, "unenhanced_sommerfeld_coefficient_mJ_per_K2_per_mol_of_atoms": 1.08, "density_g_per_cm3": 7.82, "volume_Å3_per_atom": 29.43, "magnetic_order": "none", "formation_energy_with_spin_orbit_eV_per_atom": -0.917, "band_gap_with_spin_orbit_eV": 0.0, "states_at_fermi_level_with_spin_orbit_per_eV_per_atom": 0.46, "dimensions_of_bonding": 3, "is_polar": false, "nearest_neighbours_Å": {"Au–Sn": 2.79, "Sn–Sn": 3.04, "La–Sn": 3.26}, "neighbours": {"La1": "7 Sn at 3.33 to 3.63 Å, 4 Au (2 at 3.38, 1 at 3.50 and 1 at 3.66 Å) and 4 La (1 at 3.97, 1 at 3.99 and 2 at 4.19 Å)", "La2": "7 Sn at 3.26 to 3.56 Å and 2 La at 3.88 and 3.90 Å", "La3": "6 Sn at 3.33 to 3.48 Å, 2 Au at 3.44 Å and 6 La at 3.90 to 4.25 Å", "Au": "4 Sn (2 at 2.79, 1 at 2.84 and 1 at 3.00 Å) and 6 La at 3.38 to 3.66 Å", "Sn1": "3 Au (2 at 2.79 and 1 at 3.00 Å), 1 Sn at 3.11 Å and 6 La at 3.35 to 3.63 Å", "Sn2": "2 Sn at 3.04 and 3.10 Å and 7 La at 3.26 to 3.56 Å", "Sn3": "1 Au at 2.84 Å, 1 Sn at 3.04 Å and 7 La (2 at 3.33, 3 at 3.36 and 2 at 3.48 Å)"}, "lowest_mixture_of_other_formulas": [{"formula": "LaSn", "space_group": "Cmcm", "share_of_atoms": 0.571, "formation_energy_eV_per_atom": -0.919, "structure_is_from": "the Materials Project"}, {"formula": "LaAuSn", "space_group": "P6_3mc", "share_of_atoms": 0.429, "formation_energy_eV_per_atom": -0.956, "structure_is_from": "the Materials Project"}], "energy_above_that_mixture_meV_per_atom": 27}, "notes_on_the_results": {"notes": ["DFT reaches this structure both by itself and after a learned potential has taken the relaxation's first steps. No distortion of lower symmetry was looked for, except any that an order of spins or orbitals brings, so the crystal may be unstable against one.", "No lower state came from starting with parallel or opposed spins. The first, coarse run had moments, which died in the relaxation."]}, "run_times": {"relaxation_and_ground_state": ["The learned potential PET-MAD, first guess at the structure, which DFT may not use (14 atoms): 17 s on 4 vCPUs (AMD EPYC).", "r²SCAN single point, 2 runs (14 atoms, 25 k-points, spin-polarised): 34 to 42 s each on 4 vCPUs (AMD EPYC).", "r²SCAN single point, 11 runs (14 atoms): from 11 s (108 k-points, light settings) to 67 s (108 k-points, spin-polarised, light settings) on 16 vCPUs (AMD EPYC), summing to 5.8 min.", "r²SCAN relaxation, 3 runs (14 atoms): from 19 s (36 k-points, 4 steps) to 2.7 min (120 k-points, spin-polarised, 15 steps) on 16 vCPUs (AMD EPYC), summing to 4.9 min.", "r²SCAN single point with band energies (14 atoms, 120 k-points, bands at 168 k-points): 42 s on 16 vCPUs (AMD EPYC).", "r²SCAN single point with density of states (14 atoms, 54 k-points, 432-point k-mesh for the density of states): 28 s on 16 vCPUs (AMD EPYC).", "r²SCAN+SOC single point with density of states (14 atoms, 54 k-points, 432-point k-mesh for the density of states): 79 s on 16 vCPUs (AMD EPYC).", "Together these used 3.6 vCPU-hours."]}}